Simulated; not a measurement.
{"formula": "ScBO3", "space_group": "R-3c", "property": "point defect", "of": {"defect": "interstitial H"}, "method": {"name": "DD-RSH-CAM supercell at one k-point, with the atoms held where r²SCAN left them after a search in PBEsol, and corrected for its size", "program": "VASP 6.6.1, with our DFT code for the band gap and the permittivities, and pydefect 0.10.1 for the correction", "known_error": "Hydrogen's levels were 0.13 eV from measured ones on average in eight semiconductors, though in wide gaps it came out deep where a shallow state is also seen."}, "notes": ["Charges from +1 to −1 were calculated, in a supercell of 80 atoms whose images lie 9.5 Å apart. There, at one mean-value k-point, away from Γ, VASP relaxed eight defect structures with PBEsol, and then, with r²SCAN, the best at each charge that the defect held. A relaxation stops, often at its first step in the second functional, once it is predicted to gain under 4 meV more in the first or 8 meV in the second, and that gain is counted. One that runs out of steps may have up to 50 meV left. The size correction (after Kumagai and Oba) uses a static permittivity of 12.6 to 13.4 by axis.", "VASP then ran DD-RSH-CAM on four of the defect's structures and on the perfect cell, with the atoms held. Those are the states that were stable in r²SCAN or might become so, and the hybrid hasn't tested any other charge. The valence-band top is the perfect cell's highest level, moved by r²SCAN's step from its k-point to the true top, and the gap of 8.4 eV is DD-RSH-CAM's by our DFT code. DD-RSH-CAM's share of exact exchange falls from 100% at short range to 28% at long range, which is the inverse of the crystal's electronic permittivity, and is half way between at 0.3 Å.", "Only its likeliest places were calculated, so a lower one may have been missed. Only the nearest neighbours are listed, so longer bonds may be left out.", "In our tests on nine oxides of Zn, Cd or main-group metals, DD-RSH-CAM's gap was always wider than the measured one, by 0.7 eV on average. So this gap may be too wide, and levels may lie nearer one edge or both than is given.", "The remaining notes are on the crystal's structure and ground state.", "The gap in r²SCAN is typically 20 to 30% too narrow, by our tests."], "structure": {"cell": {"a": 4.763, "c": 15.302}, "sites": [["Sc", "6b", 0, 0, 0], ["B", "6a", 0, 0, 0.25], ["O", "18e", 0.2893, 0, 0.25]], "relaxed_in": "r²SCAN", "starting_structure": "a measured one from the Crystallography Open Database"}, "values": {"host_band_gap_eV": 8.38, "stable_charges": [1, -1], "transition_levels": [{"charges": "+1/-1", "above_valence_band_eV": 5.62, "below_conduction_band_eV": 2.76}]}, "ground_state": {"method": "r²SCAN", "program": "our DFT code", "energy_above_hull_meV_per_atom": 0, "magnetic_order": "none"}, "notes_on_the_results": {"notes": ["As the Fermi level rises through the gap, the defect's charge goes from +1 to −1. (+1/−1) lies 5.62 eV above the valence-band top and 2.76 eV below the conduction-band bottom. It takes more than one electron at once (negative U), and there the charge 0 lies 1.47 eV higher.", "Counting from the valence-band top, the study from r²SCAN's energies, in HSE06's gap of 6.3 eV, has (+1/−1) at 4.25 eV. That puts (+1/−1) 2.04 eV below HSE06's conduction-band bottom.", "At a charge of +1, it has 1 O at 1.05 Å. At a charge of −1, it has 1 B at 1.20 Å."]}, "run_times": {"this_property": ["Our DFT code, r²SCAN DFPT permittivity and Born charges with their ground state (10 atoms, 108 k-points, further k-points of its own for the field's response): 12 s on 4 vCPUs (AMD EPYC).", "Our DFT code, RPA@r²SCAN dielectric matrix at one q-point with its ground state (10 atoms, 4 k-points, 899 empty bands, 150 eV screening cutoff): 7 s on 16 vCPUs (AMD EPYC).", "Our DFT code, DD-RSH-CAM single point (10 atoms, 4×4×4 k-mesh): 8 s on 16 vCPUs (AMD EPYC).", "Our DFT code, DD-RSH-CAM's screened stand-in single point with band energies (10 atoms, 4×4×4 k-mesh, bands at 1 k-point): 17 s on 16 vCPUs (AMD EPYC).", "Our DFT code, r²SCAN single point (10 atoms, 108 k-points): 5 s on 4 vCPUs (AMD EPYC).", "Our DFT code, HSE06 single point with band energies (10 atoms, 4×4×4 k-mesh, bands at 1 k-point): 11 s on 16 vCPUs (AMD EPYC).", "Our DFT code, r²SCAN single point with band energies (10 atoms, 196 k-points, bands at 4 k-points): 7 s on 4 vCPUs (AMD EPYC).", "Our DFT code, r²SCAN DFPT Γ-point phonons, permittivity and Born charges with their ground state (10 atoms, 108 k-points, further k-points of its own for the field's response): 11 s on 16 vCPUs (AMD EPYC).", "pydefect, finite-size charge corrections, 18 runs: 2 to 7 s each on 4 vCPUs, summing to 71 s.", "Its runs, timed or not, include those on the perfect crystal, and the semilocal search for the defect's structures."]}}